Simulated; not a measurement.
{"material": "amorphous Sc₀.₇Er₀.₃O₁.₅ on GaN", "family": "amorphous insulators on GaN and silicon carbide", "design": {"channel": "GaN", "host": "Sc", "guest": "Er", "share": 0.3, "nitrogen": 0}, "what": "one periodic stack of amorphous Sc₀.₇Er₀.₃O₁.₅ and GaN(0001), with two interfaces", "formula": "Er13Ga120Sc31H18N120O75", "method": "Quenched from the melt with the learned potential PET-MAD, and partly relaxed in r²SCAN (our DFT code) with the channel's inner planes held. The barriers use this stack's line-up, HSE06 edges for the channel, and dielectric-dependent PBE0 edges for the vibrating glass. The channel is two mirrored halves, whose backs are capped with hydrogen and face each other across a gap.", "check_against_measurements": {"summary": "Barriers for holes were compared with 18 photoemission values from three groups, mostly of simple oxides on GaN. A change of insulator within one group's values was 0.63 eV off, against 1.03 eV for predicting no change, but among the metal oxides alone it was hardly better than predicting no change. Barriers for electrons failed the same check (1.6 eV off, no better than no change), and oxynitrides, the interface's own dipole and the other properties are unchecked.", "properties": {"barrier for holes": {"bar": "missed, with an error in a change of 0.63 eV, where 0.5 was allowed and predicting no change gives 1.03", "least_change_taken_as_resolved": "0.65 eV"}}, "failed": {"barrier for electrons": "an error in a change of 1.63 eV, against a bar of 0.50 and 1.60 for predicting no change"}}, "known_limit": "Against 12 measured cases on GaN and SiC, ten of this method's conduction edges were within about 0.8 eV, as often high as low. MgO's was about 3 eV too low, and that of an oxide of Al and Ti 1.5 eV too high. So a change in the barrier for electrons between insulators was no better than predicting none. Where our DFT code holds a lanthanide's 4f shell in the core, it uses pslibrary's PAW files with an added f projector. That projector was set by agreement with VASP, so a repeat in VASP isn't wholly independent.", "caveats": ["The learned potential treated Er as Y. DFT has Er with its 4f shell in the core, so the edges leave out any 4f levels.", "By our own rule, a cell is partly crystallised if its cations' strongest Bragg peak is over half a perfect crystal's. Glassy ones have 0.15 to 0.4 of it, and some lie between.", "The hybrid's gaps of these glasses can miss those of real films by about 2 eV either way. Silica's is 9.9 eV against a measured 8.9 (Afanas'ev and Stesmans, 2000), and MgO's barriers on GaN are 2.3 eV for holes and 0.1 for electrons, against a measured 1.2 and 2.8 (Supardan and colleagues, 2019)."], "quench_ps": 13.8, "partly_crystallised": false, "strongest_bragg_peak_of_the_cations": 0.316, "barriers_ev": {"electrons": 1.514, "holes": 1.194}, "r2scan_gap_at_one_k_point_ev": 2.377, "largest_force_left_ev_angstrom": 0.134, "structure_from_learned_potential": {"lattice_angstrom": [[9.567, 5.524, 0.0], [-9.567, 5.524, 0.0], [0.0, 0.0, 45.568]], "sites_fractional": [["Ga", 0.003, 0.4998, 0.6155], ["Ga", 0.1679, 0.8328, 0.6166], ["Ga", 0.0003, 0.9962, 0.6158], ["Ga", 0.1643, 0.329, 0.6154], ["Ga", 0.3361, 0.6654, 0.6175], ["Ga", 0.3341, 0.164, 0.6148], ["Ga", 0.5, 0.4975, 0.6154], ["Ga", 0.6664, 0.8299, 0.6175], ["Ga", 0.503, 0.9981, 0.6165], ["Ga", 0.6698, 0.3324, 0.6142], ["Ga", 0.8356, 0.6649, 0.6162], ["Ga", 0.8345, 0.1672, 0.6126], ["N", 0.1711, 0.668, 0.6023], ["N", 0.3354, 0.9968, 0.6019], ["N", 0.1667, 0.1634, 0.6016], ["N", 0.3327, 0.4977, 0.6024], ["N", 0.501, 0.8311, 0.6025], ["N", 0.5016, 0.3323, 0.6014], ["N", 0.6682, 0.6644, 0.6022], ["N", 0.8325, 0.9959, 0.6019], ["N", 0.6653, 0.164, 0.6007], ["N", 0.8358, 0.5, 0.6013], ["N", 0.0012, 0.8309, 0.602], ["N", 0.0026, 0.3348, 0.6005], ["Ga", 0.1679, 0.6672, 0.5593], ["Ga", 0.3336, 0.9991, 0.559], ["Ga", 0.1666, 0.1662, 0.5587], ["Ga", 0.3332, 0.5001, 0.5592], ["Ga", 0.5001, 0.8329, 0.5594], ["Ga", 0.5002, 0.3334, 0.5586], ["Ga", 0.6671, 0.6667, 0.5592], ["Ga", 0.8328, 0.9984, 0.5589], ["Ga", 0.6657, 0.166, 0.5582], ["Ga", 0.8339, 0.5004, 0.5586], ["Ga", 0.0004, 0.8329, 0.559], ["Ga", 0.0009, 0.3343, 0.5582], ["N", 0.0, 0.5, 0.5447], ["N", 0.1667, 0.8333, 0.5447], ["N", 0.0, 0.0, 0.5447], ["N", 0.1667, 0.3333, 0.5447], ["N", 0.3333, 0.6667, 0.5447], ["N", 0.3333, 0.1667, 0.5447], ["N", 0.5, 0.5, 0.5447], ["N", 0.6667, 0.8333, 0.5447], ["N", 0.5, 0.0, 0.5447], ["N", 0.6667, 0.3333, 0.5447], ["N", 0.8333, 0.6667, 0.5447], ["N", 0.8333, 0.1667, 0.5447], ["Ga", 0.0, 0.5, 0.5017], ["Ga", 0.1667, 0.8333, 0.5017], ["Ga", 0.0, 0.0, 0.5017], ["Ga", 0.1667, 0.3333, 0.5017], ["Ga", 0.3333, 0.6667, 0.5017], ["Ga", 0.3333, 0.1667, 0.5017], ["Ga", 0.5, 0.5, 0.5017], ["Ga", 0.6667, 0.8333, 0.5017], ["Ga", 0.5, 0.0, 0.5017], ["Ga", 0.6667, 0.3333, 0.5017], ["Ga", 0.8333, 0.6667, 0.5017], ["Ga", 0.8333, 0.1667, 0.5017], ["N", 0.1667, 0.6667, 0.4877], ["N", 0.3333, 1.0, 0.4877], ["N", 0.1667, 0.1667, 0.4877], ["N", 0.3333, 0.5, 0.4877], ["N", 0.5, 0.8333, 0.4877], ["N", 0.5, 0.3333, 0.4877], ["N", 0.6667, 0.6667, 0.4877], ["N", 0.8333, 1.0, 0.4877], ["N", 0.6667, 0.1667, 0.4877], ["N", 0.8333, 0.5, 0.4877], ["N", 0.0, 0.8333, 0.4877], ["N", 1.0, 0.3333, 0.4877], ["Ga", 0.1667, 0.6667, 0.4447], ["Ga", 0.3333, 1.0, 0.4447], ["Ga", 0.1667, 0.1667, 0.4447], ["Ga", 0.3333, 0.5, 0.4447], ["Ga", 0.5, 0.8333, 0.4447], ["Ga", 0.5, 0.3333, 0.4447], ["Ga", 0.6667, 0.6667, 0.4447], ["Ga", 0.8333, 1.0, 0.4447], ["Ga", 0.6667, 0.1667, 0.4447], ["Ga", 0.8333, 0.5, 0.4447], ["Ga", 0.0, 0.8333, 0.4447], ["Ga", 1.0, 0.3333, 0.4447], ["N", 0.0, 0.5, 0.4307], ["N", 0.1667, 0.8333, 0.4307], ["N", 0.0, 0.0, 0.4307], ["N", 0.1667, 0.3333, 0.4307], ["N", 0.3333, 0.6667, 0.4307], ["N", 0.3333, 0.1667, 0.4307], ["N", 0.5, 0.5, 0.4307], ["N", 0.6667, 0.8333, 0.4307], ["N", 0.5, 0.0, 0.4307], ["N", 0.6667, 0.3333, 0.4307], ["N", 0.8333, 0.6667, 0.4307], ["N", 0.8333, 0.1667, 0.4307], ["Ga", 0.0, 0.5, 0.3877], ["Ga", 0.1667, 0.8333, 0.3877], ["Ga", 0.0, 0.0, 0.3877], ["Ga", 0.1667, 0.3333, 0.3877], ["Ga", 0.3333, 0.6667, 0.3877], ["Ga", 0.3333, 0.1667, 0.3877], ["Ga", 0.5, 0.5, 0.3877], ["Ga", 0.6667, 0.8333, 0.3877], ["Ga", 0.5, 0.0, 0.3877], ["Ga", 0.6667, 0.3333, 0.3877], ["Ga", 0.8333, 0.6667, 0.3877], ["Ga", 0.8333, 0.1667, 0.3877], ["N", 0.1667, 0.6667, 0.3737], ["N", 0.3333, 1.0, 0.3737], ["N", 0.1667, 0.1667, 0.3737], ["N", 0.3333, 0.5, 0.3737], ["N", 0.5, 0.8333, 0.3737], ["N", 0.5, 0.3333, 0.3737], ["N", 0.6667, 0.6667, 0.3737], ["N", 0.8333, 1.0, 0.3737], ["N", 0.6667, 0.1667, 0.3737], ["N", 0.8333, 0.5, 0.3737], ["N", 0.0, 0.8333, 0.3737], ["N", 1.0, 0.3333, 0.3737], ["H", 0.3333, 1.0, 0.3513], ["H", 0.1667, 0.1667, 0.3513], ["H", 0.3333, 0.5, 0.3513], ["H", 0.5, 0.8333, 0.3513], ["H", 0.6667, 0.6667, 0.3513], ["H", 0.6667, 0.1667, 0.3513], ["H", 0.8333, 0.5, 0.3513], ["H", 0.0, 0.8333, 0.3513], ["H", 1.0, 0.3333, 0.3513], ["Ga", 0.0018, 0.5031, 0.9976], ["Ga", 0.1691, 0.8369, 0.998], ["Ga", 0.0064, 0.0085, 0.0042], ["Ga", 0.1633, 0.3332, 0.9966], ["Ga", 0.3347, 0.6682, 0.0075], ["Ga", 0.334, 0.1702, 0.9993], ["Ga", 0.5053, 0.4983, 0.9971], ["Ga", 0.6722, 0.836, 0.0022], ["Ga", 0.5053, 0.0075, 0.0002], ["Ga", 0.672, 0.3345, 0.9974], ["Ga", 0.8386, 0.6692, 0.997], ["Ga", 0.8335, 0.165, 0.9999], ["N", 0.1675, 0.6688, 0.0138], ["N", 0.3347, 0.0026, 0.0132], ["N", 0.1734, 0.1769, 0.0152], ["N", 0.3355, 0.4994, 0.0119], ["N", 0.5024, 0.8361, 0.0144], ["N", 0.5036, 0.3344, 0.0131], ["N", 0.6698, 0.6652, 0.013], ["N", 0.8353, 0.0025, 0.0161], ["N", 0.6705, 0.1699, 0.0145], ["N", 0.8372, 0.5044, 0.0126], ["N", 0.0033, 0.8352, 0.0136], ["N", 0.0007, 0.3363, 0.0128], ["Ga", 0.1643, 0.6667, 0.0574], ["Ga", 0.3331, 0.0005, 0.0563], ["Ga", 0.1687, 0.169, 0.0573], ["Ga", 0.3336, 0.497, 0.0567], ["Ga", 0.5018, 0.8355, 0.058], ["Ga", 0.501, 0.3333, 0.056], ["Ga", 0.6675, 0.6653, 0.0562], ["Ga", 0.8337, 0.0012, 0.058], ["Ga", 0.6677, 0.1681, 0.0568], ["Ga", 0.8334, 0.5004, 0.0558], ["Ga", 0.9999, 0.8323, 0.0566], ["Ga", 0.0003, 0.3338, 0.0559], ["N", 0.0, 0.5, 0.071], ["N", 0.1667, 0.8333, 0.071], ["N", 0.0, 0.0, 0.071], ["N", 0.1667, 0.3333, 0.071], ["N", 0.3333, 0.6667, 0.071], ["N", 0.3333, 0.1667, 0.071], ["N", 0.5, 0.5, 0.071], ["N", 0.6667, 0.8333, 0.071], ["N", 0.5, 0.0, 0.071], ["N", 0.6667, 0.3333, 0.071], ["N", 0.8333, 0.6667, 0.071], ["N", 0.8333, 0.1667, 0.071], ["Ga", 0.0, 0.5, 0.114], ["Ga", 0.1667, 0.8333, 0.114], ["Ga", 0.0, 0.0, 0.114], ["Ga", 0.1667, 0.3333, 0.114], ["Ga", 0.3333, 0.6667, 0.114], ["Ga", 0.3333, 0.1667, 0.114], ["Ga", 0.5, 0.5, 0.114], ["Ga", 0.6667, 0.8333, 0.114], ["Ga", 0.5, 0.0, 0.114], ["Ga", 0.6667, 0.3333, 0.114], ["Ga", 0.8333, 0.6667, 0.114], ["Ga", 0.8333, 0.1667, 0.114], ["N", 0.1667, 0.6667, 0.128], ["N", 0.3333, 1.0, 0.128], ["N", 0.1667, 0.1667, 0.128], ["N", 0.3333, 0.5, 0.128], ["N", 0.5, 0.8333, 0.128], ["N", 0.5, 0.3333, 0.128], ["N", 0.6667, 0.6667, 0.128], ["N", 0.8333, 1.0, 0.128], ["N", 0.6667, 0.1667, 0.128], ["N", 0.8333, 0.5, 0.128], ["N", 0.0, 0.8333, 0.128], ["N", 1.0, 0.3333, 0.128], ["Ga", 0.1667, 0.6667, 0.171], ["Ga", 0.3333, 1.0, 0.171], ["Ga", 0.1667, 0.1667, 0.171], ["Ga", 0.3333, 0.5, 0.171], ["Ga", 0.5, 0.8333, 0.171], ["Ga", 0.5, 0.3333, 0.171], ["Ga", 0.6667, 0.6667, 0.171], ["Ga", 0.8333, 1.0, 0.171], ["Ga", 0.6667, 0.1667, 0.171], ["Ga", 0.8333, 0.5, 0.171], ["Ga", 0.0, 0.8333, 0.171], ["Ga", 1.0, 0.3333, 0.171], ["N", 0.0, 0.5, 0.185], ["N", 0.1667, 0.8333, 0.185], ["N", 0.0, 0.0, 0.185], ["N", 0.1667, 0.3333, 0.185], ["N", 0.3333, 0.6667, 0.185], ["N", 0.3333, 0.1667, 0.185], ["N", 0.5, 0.5, 0.185], ["N", 0.6667, 0.8333, 0.185], ["N", 0.5, 0.0, 0.185], ["N", 0.6667, 0.3333, 0.185], ["N", 0.8333, 0.6667, 0.185], ["N", 0.8333, 0.1667, 0.185], ["Ga", 0.0, 0.5, 0.228], ["Ga", 0.1667, 0.8333, 0.228], ["Ga", 0.0, 0.0, 0.228], ["Ga", 0.1667, 0.3333, 0.228], ["Ga", 0.3333, 0.6667, 0.228], ["Ga", 0.3333, 0.1667, 0.228], ["Ga", 0.5, 0.5, 0.228], ["Ga", 0.6667, 0.8333, 0.228], ["Ga", 0.5, 0.0, 0.228], ["Ga", 0.6667, 0.3333, 0.228], ["Ga", 0.8333, 0.6667, 0.228], ["Ga", 0.8333, 0.1667, 0.228], ["N", 0.1667, 0.6667, 0.242], ["N", 0.3333, 1.0, 0.242], ["N", 0.1667, 0.1667, 0.242], ["N", 0.3333, 0.5, 0.242], ["N", 0.5, 0.8333, 0.242], ["N", 0.5, 0.3333, 0.242], ["N", 0.6667, 0.6667, 0.242], ["N", 0.8333, 1.0, 0.242], ["N", 0.6667, 0.1667, 0.242], ["N", 0.8333, 0.5, 0.242], ["N", 0.0, 0.8333, 0.242], ["N", 1.0, 0.3333, 0.242], ["H", 0.3333, 1.0, 0.2644], ["H", 0.1667, 0.1667, 0.2644], ["H", 0.3333, 0.5, 0.2644], ["H", 0.5, 0.8333, 0.2644], ["H", 0.6667, 0.6667, 0.2644], ["H", 0.6667, 0.1667, 0.2644], ["H", 0.8333, 0.5, 0.2644], ["H", 0.0, 0.8333, 0.2644], ["H", 1.0, 0.3333, 0.2644], ["O", 0.9201, 0.7843, 0.8024], ["Er", 0.0059, 0.849, 0.6899], ["O", 0.8453, 0.4412, 0.7709], ["Er", 0.4791, 0.622, 0.8195], ["O", 0.2904, 0.2472, 0.8965], ["O", 0.7341, 0.0424, 0.7038], ["O", 0.2783, 0.5843, 0.852], ["O", 0.9275, 0.4585, 0.8951], ["O", 0.2833, 0.3974, 0.7532], ["O", 0.1416, 0.3244, 0.956], ["O", 0.7668, 0.071, 0.8069], ["O", 0.7461, 0.8555, 0.9102], ["O", 0.7473, 0.2613, 0.8449], ["O", 0.0542, 0.976, 0.9103], ["Sc", 0.3309, 0.618, 0.7531], ["O", 0.0173, 0.0373, 0.9647], ["O", 0.471, 0.8334, 0.745], ["Sc", 0.976, 0.1448, 0.6742], ["O", 0.3315, 0.6556, 0.6588], ["Er", 0.2892, 0.8849, 0.7479], ["O", 0.8645, 0.6986, 0.9556], ["O", 0.2674, 0.5523, 0.7949], ["O", 0.5079, 0.8417, 0.8125], ["O", 0.9034, 0.6864, 0.8753], ["O", 0.7469, 0.1412, 0.8996], ["Sc", 0.7997, 0.5733, 0.7941], ["Sc", 0.8452, 0.2826, 0.7983], ["O", 0.1674, 0.6696, 0.7603], ["O", 0.0254, 0.342, 0.8245], ["Sc", 0.0126, 0.5007, 0.7395], ["O", 0.6441, 0.7991, 0.6574], ["O", 0.2008, 0.9982, 0.7188], ["Er", 0.6602, 0.3152, 0.7409], ["Sc", 0.6711, 0.9498, 0.8428], ["O", 0.2176, 0.7725, 0.9003], ["O", 0.4719, 0.2954, 0.7649], ["Sc", 0.9115, 0.2427, 0.8649], ["O", 0.4104, 0.0812, 0.907], ["O", 0.7099, 0.1629, 0.7601], ["Sc", 0.504, 0.3216, 0.6783], ["O", 0.512, 0.636, 0.7121], ["O", 0.4939, 0.4848, 0.6566], ["O", 0.6894, 0.847, 0.9623], ["O", 0.4051, 0.112, 0.8464], ["Sc", 0.1706, 0.6666, 0.6807], ["O", 0.352, 0.1593, 0.6548], ["Sc", 0.0266, 0.7651, 0.8371], ["Er", 0.9354, 0.9911, 0.8045], ["Er", 0.0122, 0.6604, 0.9235], ["O", 0.0039, 0.6463, 0.7071], ["O", 0.0086, 0.5215, 0.6554], ["Er", 0.5269, 0.8431, 0.6924], ["O", 0.3213, 0.1783, 0.9587], ["O", 0.3266, 0.8411, 0.7021], ["O", 0.5156, 0.6333, 0.7717], ["O", 0.4123, 0.5689, 0.8939], ["O", 0.6752, 0.332, 0.9579], ["O", 0.8875, 0.0575, 0.8528], ["Sc", 0.666, 0.6524, 0.68], ["O", 0.0373, 0.159, 0.7161], ["Sc", 0.8454, 0.4983, 0.6807], ["O", 0.0121, 0.515, 0.9571], ["Sc", 0.8843, 0.8786, 0.9428], ["Sc", 0.2436, 0.0622, 0.8803], ["O", 0.8066, 0.7922, 0.7089], ["Sc", 0.6951, 0.1742, 0.6797], ["Sc", 0.4892, 0.4633, 0.7437], ["O", 0.9949, 0.3149, 0.7651], ["O", 0.4283, 0.0095, 0.7849], ["O", 0.1452, 0.309, 0.656], ["O", 0.2065, 0.7765, 0.8286], ["O", 0.9945, 0.9922, 0.6566], ["Sc", 0.8001, 0.4687, 0.8647], ["Er", 0.4512, 0.2798, 0.8136], ["O", 0.0742, 0.3078, 0.8926], ["Sc", 0.1673, 0.3384, 0.7913], ["Er", 0.882, 0.8777, 0.8748], ["Sc", 0.1378, 0.5676, 0.8228], ["O", 0.6229, 0.3498, 0.8878], ["O", 0.1708, 0.842, 0.658], ["Sc", 0.2089, 0.1837, 0.737], ["O", 0.516, 0.0018, 0.658], ["O", 0.1893, 0.5367, 0.7132], ["Er", 0.5523, 0.6729, 0.9292], ["O", 0.8399, 0.1787, 0.6525], ["O", 0.7946, 0.9476, 0.7622], ["Sc", 0.3615, 0.7349, 0.8837], ["O", 0.4688, 0.8161, 0.9222], ["O", 0.5238, 0.1668, 0.7032], ["O", 0.6399, 0.4707, 0.8215], ["O", 0.8379, 0.3452, 0.7093], ["Sc", 0.348, 0.912, 0.9333], ["O", 0.3265, 0.3728, 0.8282], ["O", 0.5106, 0.4952, 0.9564], ["Sc", 0.3917, 0.9361, 0.826], ["Sc", 0.6687, 0.9998, 0.9351], ["Sc", 0.5968, 0.9665, 0.7766], ["Er", 0.9517, 0.3283, 0.9314], ["Sc", 0.3485, 0.0101, 0.6806], ["O", 0.8364, 0.6634, 0.6577], ["Sc", 0.7004, 0.752, 0.7462], ["O", 0.3645, 0.3215, 0.7081], ["O", 0.0881, 0.9664, 0.8482], ["O", 0.1234, 0.138, 0.7805], ["Sc", 0.1639, 0.1737, 0.936], ["Sc", 0.5813, 0.1562, 0.8773], ["O", 0.4991, 0.9334, 0.8644], ["Er", 0.3034, 0.4626, 0.6851], ["O", 0.7047, 0.579, 0.757], ["O", 0.6601, 0.4717, 0.7032], ["O", 0.8227, 0.1473, 0.9595], ["O", 0.5171, 0.0077, 0.9601], ["Er", 0.513, 0.3112, 0.9312], ["O", 0.9385, 0.5532, 0.8265], ["O", 0.1772, 0.8234, 0.9579], ["Sc", 0.2663, 0.4001, 0.8736], ["O", 0.6813, 0.3335, 0.6552], ["O", 0.6854, 0.7814, 0.8426], ["Sc", 0.8626, 0.1345, 0.7391]]}, "structure_after_r2scan": {"lattice_angstrom": [[9.567, 5.524, 0.0], [-9.567, 5.524, 0.0], [0.0, 0.0, 45.568]], "sites_fractional": [["Ga", 0.0009, 0.4987, 0.6159], ["Ga", 0.1659, 0.8318, 0.6169], ["Ga", 0.9992, 0.9949, 0.6162], ["Ga", 0.1642, 0.3292, 0.6156], ["Ga", 0.3343, 0.6646, 0.6178], ["Ga", 0.3328, 0.1633, 0.6151], ["Ga", 0.4986, 0.4968, 0.6158], ["Ga", 0.6643, 0.829, 0.618], ["Ga", 0.5008, 0.9969, 0.6169], ["Ga", 0.6679, 0.3312, 0.6147], ["Ga", 0.8339, 0.6641, 0.6166], ["Ga", 0.8329, 0.1657, 0.6137], ["N", 0.1693, 0.6669, 0.6026], ["N", 0.3337, 0.996, 0.6021], ["N", 0.1654, 0.1629, 0.6018], ["N", 0.332, 0.4977, 0.6025], ["N", 0.4994, 0.8304, 0.6027], ["N", 0.5003, 0.3317, 0.6016], ["N", 0.6668, 0.664, 0.6025], ["N", 0.8316, 0.9952, 0.6023], ["N", 0.6642, 0.1631, 0.6013], ["N", 0.834, 0.4991, 0.6016], ["N", 0.9996, 0.8299, 0.6022], ["N", 0.0008, 0.3333, 0.6011], ["Ga", 0.1676, 0.6671, 0.5595], ["Ga", 0.3335, 0.999, 0.5592], ["Ga", 0.1664, 0.1661, 0.5589], ["Ga", 0.3331, 0.5001, 0.5593], ["Ga", 0.5, 0.8329, 0.5596], ["Ga", 0.5001, 0.3334, 0.5588], ["Ga", 0.667, 0.6667, 0.5594], ["Ga", 0.8327, 0.9984, 0.5592], ["Ga", 0.6657, 0.1658, 0.5586], ["Ga", 0.8337, 0.5004, 0.5589], ["Ga", 0.0001, 0.8328, 0.5591], ["Ga", 0.0005, 0.334, 0.5585], ["N", 0.0, 0.5, 0.5447], ["N", 0.1667, 0.8333, 0.5447], ["N", 0.0, 0.0, 0.5447], ["N", 0.1667, 0.3333, 0.5447], ["N", 0.3333, 0.6667, 0.5447], ["N", 0.3333, 0.1667, 0.5447], ["N", 0.5, 0.5, 0.5447], ["N", 0.6667, 0.8333, 0.5447], ["N", 0.5, 0.0, 0.5447], ["N", 0.6667, 0.3333, 0.5447], ["N", 0.8333, 0.6667, 0.5447], ["N", 0.8333, 0.1667, 0.5447], ["Ga", 0.0, 0.5, 0.5017], ["Ga", 0.1667, 0.8333, 0.5017], ["Ga", 0.0, 0.0, 0.5017], ["Ga", 0.1667, 0.3333, 0.5017], ["Ga", 0.3333, 0.6667, 0.5017], ["Ga", 0.3333, 0.1667, 0.5017], ["Ga", 0.5, 0.5, 0.5017], ["Ga", 0.6667, 0.8333, 0.5017], ["Ga", 0.5, 0.0, 0.5017], ["Ga", 0.6667, 0.3333, 0.5017], ["Ga", 0.8333, 0.6667, 0.5017], ["Ga", 0.8333, 0.1667, 0.5017], ["N", 0.1667, 0.6667, 0.4877], ["N", 0.3333, 1.0, 0.4877], ["N", 0.1667, 0.1667, 0.4877], ["N", 0.3333, 0.5, 0.4877], ["N", 0.5, 0.8333, 0.4877], ["N", 0.5, 0.3333, 0.4877], ["N", 0.6667, 0.6667, 0.4877], ["N", 0.8333, 1.0, 0.4877], ["N", 0.6667, 0.1667, 0.4877], ["N", 0.8333, 0.5, 0.4877], ["N", 0.0, 0.8333, 0.4877], ["N", 1.0, 0.3333, 0.4877], ["Ga", 0.1667, 0.6667, 0.4447], ["Ga", 0.3333, 1.0, 0.4447], ["Ga", 0.1667, 0.1667, 0.4447], ["Ga", 0.3333, 0.5, 0.4447], ["Ga", 0.5, 0.8333, 0.4447], ["Ga", 0.5, 0.3333, 0.4447], ["Ga", 0.6667, 0.6667, 0.4447], ["Ga", 0.8333, 1.0, 0.4447], ["Ga", 0.6667, 0.1667, 0.4447], ["Ga", 0.8333, 0.5, 0.4447], ["Ga", 0.0, 0.8333, 0.4447], ["Ga", 1.0, 0.3333, 0.4447], ["N", 0.0, 0.5, 0.4307], ["N", 0.1667, 0.8333, 0.4307], ["N", 0.0, 0.0, 0.4307], ["N", 0.1667, 0.3333, 0.4307], ["N", 0.3333, 0.6667, 0.4307], ["N", 0.3333, 0.1667, 0.4307], ["N", 0.5, 0.5, 0.4307], ["N", 0.6667, 0.8333, 0.4307], ["N", 0.5, 0.0, 0.4307], ["N", 0.6667, 0.3333, 0.4307], ["N", 0.8333, 0.6667, 0.4307], ["N", 0.8333, 0.1667, 0.4307], ["Ga", 0.0, 0.5, 0.3877], ["Ga", 0.1667, 0.8333, 0.3877], ["Ga", 0.0, 0.0, 0.3877], ["Ga", 0.1667, 0.3333, 0.3877], ["Ga", 0.3333, 0.6667, 0.3877], ["Ga", 0.3333, 0.1667, 0.3877], ["Ga", 0.5, 0.5, 0.3877], ["Ga", 0.6667, 0.8333, 0.3877], ["Ga", 0.5, 0.0, 0.3877], ["Ga", 0.6667, 0.3333, 0.3877], ["Ga", 0.8333, 0.6667, 0.3877], ["Ga", 0.8333, 0.1667, 0.3877], ["N", 0.1667, 0.6667, 0.3737], ["N", 0.3333, 1.0, 0.3737], ["N", 0.1667, 0.1667, 0.3737], ["N", 0.3333, 0.5, 0.3737], ["N", 0.5, 0.8333, 0.3737], ["N", 0.5, 0.3333, 0.3737], ["N", 0.6667, 0.6667, 0.3737], ["N", 0.8333, 1.0, 0.3737], ["N", 0.6667, 0.1667, 0.3737], ["N", 0.8333, 0.5, 0.3737], ["N", 0.0, 0.8333, 0.3737], ["N", 1.0, 0.3333, 0.3737], ["H", 0.3333, 1.0, 0.3513], ["H", 0.1667, 0.1667, 0.3513], ["H", 0.3333, 0.5, 0.3513], ["H", 0.5, 0.8333, 0.3513], ["H", 0.6667, 0.6667, 0.3513], ["H", 0.6667, 0.1667, 0.3513], ["H", 0.8333, 0.5, 0.3513], ["H", 0.0, 0.8333, 0.3513], ["H", 1.0, 0.3333, 0.3513], ["Ga", 0.0002, 0.5025, 0.9977], ["Ga", 0.1679, 0.8369, 0.9983], ["Ga", 0.0042, 0.0078, 0.0039], ["Ga", 0.1613, 0.3328, 0.9965], ["Ga", 0.3333, 0.6681, 0.0073], ["Ga", 0.3325, 0.1706, 0.999], ["Ga", 0.5045, 0.499, 0.9967], ["Ga", 0.6707, 0.8359, 0.0018], ["Ga", 0.5037, 0.0072, 0.0001], ["Ga", 0.6685, 0.3337, 0.9973], ["Ga", 0.8376, 0.6691, 0.997], ["Ga", 0.832, 0.1652, 0.9994], ["N", 0.1661, 0.6686, 0.0139], ["N", 0.3338, 0.0032, 0.0132], ["N", 0.1714, 0.1762, 0.0149], ["N", 0.3342, 0.4992, 0.0117], ["N", 0.5014, 0.8361, 0.0143], ["N", 0.5016, 0.3349, 0.0131], ["N", 0.669, 0.6656, 0.0129], ["N", 0.8338, 0.0028, 0.0158], ["N", 0.6693, 0.1699, 0.0143], ["N", 0.8352, 0.5035, 0.0125], ["N", 0.002, 0.8353, 0.0137], ["N", 0.9992, 0.3357, 0.0129], ["Ga", 0.164, 0.6666, 0.0573], ["Ga", 0.3331, 0.0008, 0.0562], ["Ga", 0.1685, 0.1689, 0.0571], ["Ga", 0.3335, 0.4969, 0.0565], ["Ga", 0.5018, 0.8357, 0.0578], ["Ga", 0.5007, 0.3334, 0.0559], ["Ga", 0.6674, 0.6654, 0.0561], ["Ga", 0.8334, 0.0013, 0.0578], ["Ga", 0.6677, 0.1682, 0.0566], ["Ga", 0.833, 0.5003, 0.0556], ["Ga", 0.9996, 0.8324, 0.0566], ["Ga", 0.9999, 0.3336, 0.0559], ["N", 0.0, 0.5, 0.071], ["N", 0.1667, 0.8333, 0.071], ["N", 0.0, 0.0, 0.071], ["N", 0.1667, 0.3333, 0.071], ["N", 0.3333, 0.6667, 0.071], ["N", 0.3333, 0.1667, 0.071], ["N", 0.5, 0.5, 0.071], ["N", 0.6667, 0.8333, 0.071], ["N", 0.5, 0.0, 0.071], ["N", 0.6667, 0.3333, 0.071], ["N", 0.8333, 0.6667, 0.071], ["N", 0.8333, 0.1667, 0.071], ["Ga", 0.0, 0.5, 0.114], ["Ga", 0.1667, 0.8333, 0.114], ["Ga", 0.0, 0.0, 0.114], ["Ga", 0.1667, 0.3333, 0.114], ["Ga", 0.3333, 0.6667, 0.114], ["Ga", 0.3333, 0.1667, 0.114], ["Ga", 0.5, 0.5, 0.114], ["Ga", 0.6667, 0.8333, 0.114], ["Ga", 0.5, 0.0, 0.114], ["Ga", 0.6667, 0.3333, 0.114], ["Ga", 0.8333, 0.6667, 0.114], ["Ga", 0.8333, 0.1667, 0.114], ["N", 0.1667, 0.6667, 0.128], ["N", 0.3333, 1.0, 0.128], ["N", 0.1667, 0.1667, 0.128], ["N", 0.3333, 0.5, 0.128], ["N", 0.5, 0.8333, 0.128], ["N", 0.5, 0.3333, 0.128], ["N", 0.6667, 0.6667, 0.128], ["N", 0.8333, 1.0, 0.128], ["N", 0.6667, 0.1667, 0.128], ["N", 0.8333, 0.5, 0.128], ["N", 0.0, 0.8333, 0.128], ["N", 1.0, 0.3333, 0.128], ["Ga", 0.1667, 0.6667, 0.171], ["Ga", 0.3333, 1.0, 0.171], ["Ga", 0.1667, 0.1667, 0.171], ["Ga", 0.3333, 0.5, 0.171], ["Ga", 0.5, 0.8333, 0.171], ["Ga", 0.5, 0.3333, 0.171], ["Ga", 0.6667, 0.6667, 0.171], ["Ga", 0.8333, 1.0, 0.171], ["Ga", 0.6667, 0.1667, 0.171], ["Ga", 0.8333, 0.5, 0.171], ["Ga", 0.0, 0.8333, 0.171], ["Ga", 1.0, 0.3333, 0.171], ["N", 0.0, 0.5, 0.185], ["N", 0.1667, 0.8333, 0.185], ["N", 0.0, 0.0, 0.185], ["N", 0.1667, 0.3333, 0.185], ["N", 0.3333, 0.6667, 0.185], ["N", 0.3333, 0.1667, 0.185], ["N", 0.5, 0.5, 0.185], ["N", 0.6667, 0.8333, 0.185], ["N", 0.5, 0.0, 0.185], ["N", 0.6667, 0.3333, 0.185], ["N", 0.8333, 0.6667, 0.185], ["N", 0.8333, 0.1667, 0.185], ["Ga", 0.0, 0.5, 0.228], ["Ga", 0.1667, 0.8333, 0.228], ["Ga", 0.0, 0.0, 0.228], ["Ga", 0.1667, 0.3333, 0.228], ["Ga", 0.3333, 0.6667, 0.228], ["Ga", 0.3333, 0.1667, 0.228], ["Ga", 0.5, 0.5, 0.228], ["Ga", 0.6667, 0.8333, 0.228], ["Ga", 0.5, 0.0, 0.228], ["Ga", 0.6667, 0.3333, 0.228], ["Ga", 0.8333, 0.6667, 0.228], ["Ga", 0.8333, 0.1667, 0.228], ["N", 0.1667, 0.6667, 0.242], ["N", 0.3333, 1.0, 0.242], ["N", 0.1667, 0.1667, 0.242], ["N", 0.3333, 0.5, 0.242], ["N", 0.5, 0.8333, 0.242], ["N", 0.5, 0.3333, 0.242], ["N", 0.6667, 0.6667, 0.242], ["N", 0.8333, 1.0, 0.242], ["N", 0.6667, 0.1667, 0.242], ["N", 0.8333, 0.5, 0.242], ["N", 0.0, 0.8333, 0.242], ["N", 1.0, 0.3333, 0.242], ["H", 0.3333, 1.0, 0.2644], ["H", 0.1667, 0.1667, 0.2644], ["H", 0.3333, 0.5, 0.2644], ["H", 0.5, 0.8333, 0.2644], ["H", 0.6667, 0.6667, 0.2644], ["H", 0.6667, 0.1667, 0.2644], ["H", 0.8333, 0.5, 0.2644], ["H", 0.0, 0.8333, 0.2644], ["H", 1.0, 0.3333, 0.2644], ["O", 0.9013, 0.7843, 0.8052], ["Er", 0.0007, 0.8441, 0.6901], ["O", 0.833, 0.4404, 0.7712], ["Er", 0.4704, 0.6133, 0.8195], ["O", 0.284, 0.2467, 0.8969], ["O", 0.713, 0.0339, 0.7059], ["O", 0.2715, 0.5786, 0.8526], ["O", 0.9263, 0.4631, 0.8977], ["O", 0.2765, 0.3926, 0.7544], ["O", 0.1359, 0.3231, 0.956], ["O", 0.7524, 0.0694, 0.8083], ["O", 0.7413, 0.8505, 0.9098], ["O", 0.7445, 0.2681, 0.8459], ["O", 0.0454, 0.9742, 0.9099], ["Sc", 0.3218, 0.6145, 0.7539], ["O", 0.0108, 0.0349, 0.9645], ["O", 0.4636, 0.8288, 0.7449], ["Sc", 0.9826, 0.1482, 0.674], ["O", 0.3284, 0.6542, 0.6592], ["Er", 0.2857, 0.8816, 0.747], ["O", 0.865, 0.6986, 0.9558], ["O", 0.2566, 0.549, 0.7955], ["O", 0.4976, 0.8341, 0.8127], ["O", 0.9004, 0.6867, 0.8764], ["O", 0.7399, 0.1366, 0.8986], ["Sc", 0.7855, 0.5739, 0.7946], ["Sc", 0.8344, 0.2815, 0.7986], ["O", 0.1604, 0.6703, 0.76], ["O", 0.0154, 0.3382, 0.825], ["Sc", 0.0039, 0.4984, 0.7402], ["O", 0.6394, 0.7987, 0.6579], ["O", 0.1944, 0.9938, 0.7184], ["Er", 0.6533, 0.3113, 0.7409], ["Sc", 0.6555, 0.9373, 0.8434], ["O", 0.2124, 0.7684, 0.9016], ["O", 0.4715, 0.2958, 0.7655], ["Sc", 0.8999, 0.2303, 0.8643], ["O", 0.4052, 0.0824, 0.9071], ["O", 0.7005, 0.1629, 0.7612], ["Sc", 0.4982, 0.3205, 0.6791], ["O", 0.5095, 0.637, 0.7119], ["O", 0.4906, 0.4848, 0.657], ["O", 0.6851, 0.8459, 0.9618], ["O", 0.4024, 0.1154, 0.846], ["Sc", 0.1652, 0.6632, 0.6811], ["O", 0.3488, 0.1588, 0.655], ["Sc", 0.0184, 0.7634, 0.8376], ["Er", 0.9207, 0.9899, 0.804], ["Er", 0.0109, 0.6602, 0.925], ["O", 0.9981, 0.6437, 0.7071], ["O", 0.0031, 0.5176, 0.6558], ["Er", 0.5181, 0.8395, 0.6923], ["O", 0.3167, 0.1791, 0.9586], ["O", 0.3217, 0.8387, 0.7021], ["O", 0.5052, 0.63, 0.7721], ["O", 0.395, 0.5628, 0.8967], ["O", 0.6607, 0.3277, 0.9579], ["O", 0.877, 0.0449, 0.8515], ["Sc", 0.6638, 0.6535, 0.6805], ["O", 0.0289, 0.1579, 0.7165], ["Sc", 0.8395, 0.4946, 0.6811], ["O", 0.0098, 0.5133, 0.9574], ["Sc", 0.8811, 0.8761, 0.942], ["Sc", 0.2384, 0.0624, 0.8802], ["O", 0.8046, 0.793, 0.7091], ["Sc", 0.6871, 0.1685, 0.6803], ["Sc", 0.4846, 0.4626, 0.7448], ["O", 0.9854, 0.3152, 0.7654], ["O", 0.4166, 0.0002, 0.7844], ["O", 0.1496, 0.3137, 0.6563], ["O", 0.1987, 0.772, 0.8306], ["O", 0.9959, 0.991, 0.6572], ["Sc", 0.8015, 0.4701, 0.8672], ["Er", 0.4385, 0.2798, 0.8135], ["O", 0.0623, 0.3013, 0.8925], ["Sc", 0.1572, 0.3346, 0.7919], ["Er", 0.8738, 0.8718, 0.8743], ["Sc", 0.1292, 0.5638, 0.8239], ["O", 0.619, 0.3516, 0.8889], ["O", 0.1653, 0.8385, 0.6582], ["Sc", 0.2002, 0.1824, 0.7372], ["O", 0.5102, 0.9987, 0.6584], ["O", 0.1856, 0.5338, 0.7136], ["Er", 0.5488, 0.6747, 0.9285], ["O", 0.8364, 0.1718, 0.6538], ["O", 0.7855, 0.9491, 0.7631], ["Sc", 0.3542, 0.7309, 0.884], ["O", 0.4674, 0.8167, 0.922], ["O", 0.5171, 0.1661, 0.7037], ["O", 0.6144, 0.4787, 0.8194], ["O", 0.8301, 0.3404, 0.71], ["Sc", 0.3451, 0.9121, 0.9332], ["O", 0.3141, 0.3677, 0.8282], ["O", 0.5092, 0.4988, 0.9559], ["Sc", 0.3826, 0.933, 0.826], ["Sc", 0.6658, 0.0001, 0.9348], ["Sc", 0.5865, 0.9636, 0.7771], ["Er", 0.953, 0.3302, 0.9314], ["Sc", 0.3407, 0.0083, 0.6811], ["O", 0.8335, 0.6626, 0.6581], ["Sc", 0.6883, 0.7544, 0.7455], ["O", 0.358, 0.3234, 0.7086], ["O", 0.0839, 0.9628, 0.8494], ["O", 0.1095, 0.1336, 0.7805], ["Sc", 0.1571, 0.1715, 0.9359], ["Sc", 0.575, 0.1579, 0.877], ["O", 0.4893, 0.9323, 0.8645], ["Er", 0.3048, 0.4674, 0.6853], ["O", 0.7003, 0.588, 0.7569], ["O", 0.6557, 0.4689, 0.704], ["O", 0.8201, 0.1516, 0.9589], ["O", 0.5135, 0.0046, 0.9602], ["Er", 0.5042, 0.3119, 0.9309], ["O", 0.9268, 0.5516, 0.8271], ["O", 0.1752, 0.8235, 0.9583], ["Sc", 0.2567, 0.3979, 0.8742], ["O", 0.6763, 0.3309, 0.6556], ["O", 0.6622, 0.7665, 0.8459], ["Sc", 0.8521, 0.1338, 0.7391]]}, "definitions": "The barrier for holes is the channel's valence edge less the insulator's, and that for electrons is the insulator's conduction edge less the channel's. By our own rule, the glass's valence edge passes over one filled level for every 20 anions, which in oxides usually puts it 0.2 to 0.7 eV under the highest, and with nitrogen can put it further. Its conduction edge passes over up to as many empty levels that are spread over fewer than ten atoms.", "run_times": ["r²SCAN and HSE06 on the channel's crystal in our DFT code (4 atoms): 11 s on 16 vCPUs (Intel Xeon).", "melt, quench and vibrations of the glass with PET-MAD, 6 runs (100 atoms): 2,202 to 2,689 s each on 4 vCPUs (AMD EPYC).", "r²SCAN relaxation of the glass in our DFT code, 6 runs (100 atoms): 95 to 447 s each on 16 vCPUs (AMD EPYC, Intel Xeon).", "levels of the glass in our DFT code, once with HSE06 and twice with dielectric-dependent PBE0, 6 runs (100 atoms): 239 to 318 s each on 16 vCPUs (AMD EPYC).", "melt and quench of the insulator on the channel with PET-MAD, 10 runs (287 atoms): 1,365 to 4,571 s each on 16 vCPUs (AMD EPYC).", "r²SCAN relaxation of the stack in our DFT code, 10 runs (377 atoms): 403 to 1,712 s each on 16 vCPUs (AMD EPYC, Intel Xeon)."]}